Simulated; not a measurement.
{"formula": "Fe6CoRh5", "space_group": "Immm", "property": "electric field gradients and quadrupole couplings", "method": {"name": "r²SCAN", "program": "dft", "known_error": "In our tests on 74 crystals, none a known magnet or with a U, 83 quadrupole couplings lay typically 10% from the measured ones, but small ones can be far off, and in four salts with nearly degenerate d orbitals Fe's Mössbauer splittings were mostly 1.6 to 3 times too large."}, "notes": ["The gradients are for atoms at rest. Vzz is the tensor's principal value of largest size. A coupling is the size of eQVzz/h, for the isotope's tabulated quadrupole moment Q (Stone, IAEA, INDC(NDS)-0833, 2021). A site's number counts its element's sites in the structure's order.", "The gradients are those of the magnetic state, whose order, uneven filling of the orbitals or slight distortion can give a site a gradient or an asymmetry that the structure's symmetry forbids. Where it makes a site's atoms differ, the largest is given. An NQR line leaves out the hyperfine field of that order, which would split it.", "The remaining notes are on the crystal's structure and ground state.", "r²SCAN puts the magnetic metals Cr, Fe and Co too low in energy beside many of their compounds, so one that has been made can seem unstable, most of all where that element is among its competing phases.", "r²SCAN can give a metal moments that are too large, or that the real one lacks, and can choose the wrong order."], "caution": "Some of these results are doubtful; see the notes after them.", "structure": {"cell": {"a": 4.2, "b": 5.944, "c": 12.595}, "sites": [["Fe", "4g", 0, 0.2416, 0], ["Fe", "8l", 0, 0.2545, 0.3366], ["Co", "2b", 0, 0.5, 0.5], ["Rh", "2c", 0.5, 0.5, 0], ["Rh", "4i", 0, 0, 0.1678], ["Rh", "4j", 0.5, 0, 0.3338]], "relaxed_in": "r²SCAN", "starting_structure": "a calculated one from the Alexandria database"}, "values": {"sites": {"Fe1": {"Vzz_1e21_V_per_m2": 0.37, "asymmetry": 0.43}, "Fe2": {"Vzz_1e21_V_per_m2": 0.21, "asymmetry": 0.74}, "Co": {"Vzz_1e21_V_per_m2": -0.18, "asymmetry": 0.25, "Vzz_axis": "along b", "isotope": "59Co", "quadrupole_coupling_size_MHz": 1.85, "highest_NQR_line_MHz": 0.394}, "Rh1": {"Vzz_1e21_V_per_m2": 0.63, "asymmetry": 0.57}, "Rh2": {"Vzz_1e21_V_per_m2": null}, "Rh3": {"Vzz_1e21_V_per_m2": 0.21, "asymmetry": 0.15}}}, "ground_state": {"method": "r²SCAN", "program": "dft", "energy_above_hull_meV_per_atom": 11, "magnetic_order": "ferromagnetic"}, "notes_on_the_results": {"notes": ["In 10²¹ V/m², Vzz comes out as +0.23 (asymmetry 0.51) at Rh2. That isn't given as a value, since it changes much with the k-points.", "At Co, a coarser mesh of k-points changes the gradient by 19%.", "By Löwdin's projections, Co's d orbitals hold 7.76 electrons, and dxy + dx²−y² − (dxz + dyz)/2 − dz² is −0.01, with z along the axis of Vzz. These counts move charge from anions to cations, so they compare only between sites with like neighbours, and to about 0.03 electron. A positive imbalance makes Vzz more positive, but uneven p orbitals, which aren't counted, often outweigh it.", "At Fe1, Fe2, Rh1 and Rh3, a coarser mesh of k-points may change the gradient by up to a quarter, or by 0.04 × 10²¹ V/m² where it is small.", "The remaining notes are on the crystal's structure and ground state.", "The ground state leaves out spin–orbit coupling, which is strong on Rh, and can change or remove the moments, and with them the order and any gap."]}, "run_times": {"this_property": ["r²SCAN single point with electric field gradients, 2 runs (12 atoms, spin-polarised): 47 s (540 k-points) and 84 s (1,125 k-points) on 16 vCPUs (AMD EPYC).", "r²SCAN single point (12 atoms, 540 k-points, spin-polarised): 86 s on 16 vCPUs (Intel Xeon).", "Together these used 58 vCPU-minutes."]}}